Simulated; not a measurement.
{"film": "organosilicate glass (SiCOH) with CH₂ as a quarter of its bridges", "gas": "HCl", "bond": "Si–C", "reaction": "Si–C + HCl → Si–Cl + H–C", "method": "Plane-wave PAW DFT in VASP 6.6.1, at Γ, in fixed periodic cells with one molecule and no spin. The learned potential PET-MAD, with D3(BJ), proposed paths from each bond's roomiest sides, chose the bonds that DFT repeats, and chose the optimiser's steps. r²SCAN+rVV10 converged every minimum and saddle on its own forces at 400 eV, and relaxed down both sides of each saddle. Vibrations, and the energies that an outcome or a doubt quotes, are also at those settings. The other energies are single points at those structures, at 600 eV and with harder PAW datasets for most non-metals, in r²SCAN+rVV10, r²SCAN, rev-vdW-DF2 and PBE0-D3(BJ), of which the last three may prefer other structures. The top and the products were also tried as a triplet and with opposed spins, in r²SCAN+rVV10.", "cells": "The film is modelled by 5 periodic cells, with no surface, which were chosen from 12 for a low energy and a wide gap. Each was built from chosen groups, with no dangling bond, by Wooten, Winer and Weaire's bond switching on our own rough springs, at a chosen 1.75 g/cm³, so its chemistry is assumed, and a deposited film has more defects. The learned potential PET-MAD-S 1.6 then relaxed each, with or without a brief anneal, and kept whichever of 50 or more local disturbances lowered it, and r²SCAN+rVV10 relaxed it to zero stress. This record uses 3 of them, with their atoms relaxed again in VASP.", "atoms_in_a_cell": {"Si": 32, "C": 16, "O": 48, "H": 32}, "check_against_measurements": "These reactions missed our check against the literature, which is thin, and covers only H₂O and H₂ at Si–O, Ge–O, Si–Si and Si–N. With zero-point energies, r²SCAN+rVV10's lowest energies of reaction were 0.5 to 1.6 eV under four measured enthalpies, in silica, a sodium silicate and amorphous silicon, with one sign right. That mean error of 1.1 eV, or 530% of their size, misses both our first mark of 35% and the looser 0.3 eV that replaced it. Looking afterwards, we found each measured value between our lowest and typical ones, so these quickly made cells' most strained bonds are probably weaker than those that such measurements see. Only two of three measured orders were right, as H₂ came out harder to free from silicon than from its nitride. Two barriers met their mark of 25% on average, which says little: H₂'s release from silicon was 36% too high, and SiO₂'s typical barrier for H₂O matched a value that a model only extrapolates from the growth of cracks.", "known_errors": "In 14 such reactions of small molecules, all four functionals put the top too low against CCSD(T), by 0.16 to 0.23 eV on average (12 to 18%). So their agreement doesn't bound the error, and a rate may be 10³ to 10⁴ times too high at 25 °C, though tunnelling would raise the true one. Their energies of reaction were 0.03 to 0.05 eV off (4 to 8%). At 26 bonds in films, none of them a sulphide or selenide, our second DFT code agreed in r²SCAN+rVV10 to about 0.01 eV (1 to 2%). So did a 2×2×2 mesh, but for In₂O₃ and silicon's Si–Si, where it was 0.05 to 0.08 eV higher (3 to 13%). The search can miss the molecule's lowest pose near a bond, which leaves a barrier too low. The rest is by the learned potential. In a cell twice as wide, tops moved by 0.05 eV on average (3%) and products by 0.08 eV (13%), mostly down. The choice of random bonds leaves a typical value unsure by about 0.2 eV (11% of a top, and 27% of an energy of reaction), and a lowest value depends on these cells' few most strained bonds. In eight cases of silicon's compounds with no metal, a search with twice the effort moved no lowest or median top or energy of reaction by over 0.07 eV (7% of their mean size).", "definitions": "The molecule H–Y splits across one of the film's bonds M–X, to give M–Y and X–H. Here M is Si, X is C, and Y is the molecule's Cl. Energies over the free gas include the strain of making room in a cell of fixed volume, which a surface would spare, and which can outweigh the bonds' own energies in a dense film or for a large molecule. The molecule reacts alone, inside the film. A second molecule, a surface, a charge or a radical can lower the barrier greatly. Other reactions, as where H goes to an atom that isn't bonded to M, weren't searched, and may be easier or end lower. These products too may lie lower once they have moved further apart. The top is the path's highest saddle, and the barrier counts from the lowest minimum found before it, which is usually the intact molecule near the bond or bound to M. Its way through the film to that minimum isn't included, and may be the slower step. The potential also proposed other forms of the molecule and of the products near the path's two ends, and the ways between those and the path weren't followed. The energy of reaction is that of the products' lowest form found. Where the film relaxed lower once the gas was taken away, energies count from that. Rates are for one bond, by harmonic transition-state theory, with no tunnelling or back reaction. Only the molecule, M, X and X's own H vibrate, none more softly than 60 cm⁻¹. A prefactor goes with the barrier as given, and so holds the zero-point term. The rate at 1 bar is the rate once there times the chance that a molecule is there, in equilibrium with an ideal gas, and free energies have each gas at 1 bar. The film needn't last at these temperatures.", "search": "The cells have 96 such bonds. The potential searched 24 at random, and 24 more whose tops or products were their cell's lowest in a quicker look at the rest. At the random ones it found a saddle at 24. Those counts aren't DFT's.", "summary_eV": {"the lowest top over the free gas": {"r²SCAN+rVV10": 1.07, "r²SCAN": 1.32, "rev-vdW-DF2": 1.06, "PBE0-D3(BJ)": 1.15}, "the barrier at the bond with the lowest top": {"r²SCAN+rVV10": 1.39, "r²SCAN": 1.41, "rev-vdW-DF2": 1.32, "PBE0-D3(BJ)": 1.46}, "the lowest energy of reaction": {"r²SCAN+rVV10": -1.08, "r²SCAN": -0.85, "rev-vdW-DF2": -1.01, "PBE0-D3(BJ)": -1.11}, "a typical top over the free gas": {"r²SCAN+rVV10": 1.66, "r²SCAN": 1.91, "rev-vdW-DF2": 1.73, "PBE0-D3(BJ)": 1.7, "note": "It's over 3 bonds."}, "a typical barrier": {"r²SCAN+rVV10": 1.94, "r²SCAN": 1.96, "rev-vdW-DF2": 1.98, "PBE0-D3(BJ)": 1.98, "note": "It's over 3 bonds."}, "a typical energy of reaction": {"r²SCAN+rVV10": 0.21, "r²SCAN": 0.47, "rev-vdW-DF2": 0.35, "PBE0-D3(BJ)": 0.25, "note": "It's over 3 bonds."}}, "methods_agree_on": {"the sign of the lowest energy of reaction": true, "the sign of a typical energy of reaction": true, "the order of the bonds' tops": true, "the order of their energies of reaction": false}, "bonds": [{"cell": 1, "atoms_M_and_X": [5, 34], "chosen_for": "being typical", "outcome": "The path has one saddle.", "over_the_free_gas_and_the_bare_film_eV": {"before the top": {"r²SCAN+rVV10": -0.36, "r²SCAN": -0.17, "rev-vdW-DF2": -0.35, "PBE0-D3(BJ)": -0.39}, "top": {"r²SCAN+rVV10": 1.65, "r²SCAN": 1.91, "rev-vdW-DF2": 1.74, "PBE0-D3(BJ)": 1.68}, "products": {"r²SCAN+rVV10": 0.47, "r²SCAN": 0.75, "rev-vdW-DF2": 0.62, "PBE0-D3(BJ)": 0.5}}, "barrier_eV": {"r²SCAN+rVV10": 2.02, "r²SCAN": 2.08, "rev-vdW-DF2": 2.1, "PBE0-D3(BJ)": 2.06}, "r²SCAN+rVV10": {"zero-point_energies_to_add_eV": {"before the top": 0.04, "top": 0.1, "products": 0.17}, "top's_imaginary_wavenumber_with_the_rest_of_the_film_held_per_cm": 160, "bare_film": {"M's_neighbours_Å": "O 1.62, O 1.63, O 1.64, C 1.84", "X's_neighbours_Å": "H 1.10, H 1.10, Si 1.84, Si 1.86", "angles_at_X_from_M_degrees": [105, 106, 132], "distances_Å": {"M–X": 1.84}, "Bader_charges": {"M": 3.15, "X": -1.47}, "gap_at_Γ_eV": {"r²SCAN+rVV10": 5.5, "PBE0-D3(BJ)": 7.17}}, "before the top": {"distances_Å": {"M–X": 1.84, "M–Y": 4.73, "Y–H": 1.29, "X–H": 3.9}, "Bader_charges": {"M": 3.15, "X": -1.48, "Y": -0.34, "H": 0.34}, "Y's_neighbours_Å": "H 1.29", "gap_at_Γ_eV": {"r²SCAN+rVV10": 5.5, "PBE0-D3(BJ)": 7.19}}, "top": {"distances_Å": {"M–X": 2.06, "M–Y": 2.55, "Y–H": 2.37, "X–H": 1.11}, "Bader_charges": {"M": 3.14, "X": -1.07, "Y": -0.75, "H": 0.16}, "gap_at_Γ_eV": {"r²SCAN+rVV10": 4.46, "PBE0-D3(BJ)": 6.15}}, "products": {"distances_Å": {"M–X": 3.16, "M–Y": 2.05, "Y–H": 3.07, "X–H": 1.09}, "Bader_charges": {"M": 3.2, "X": -0.72, "Y": -0.77, "H": 0.01}, "Y's_neighbours_Å": "Si 2.05", "gap_at_Γ_eV": {"r²SCAN+rVV10": 5.37, "PBE0-D3(BJ)": 7.03}}, "atoms_about_M_at_the_top_Å": "Si(M) 0.00 0.00 0.00; O -1.12 -0.18 1.14; O -0.05 0.93 -1.31; O 1.13 0.84 0.87; H(H) 0.85 -1.14 -1.28; C(X) 1.15 -1.67 -0.36; H 0.43 -2.25 0.21; Cl(Y) -1.50 -1.42 -1.50; H 2.12 -1.44 0.08; O -3.58 -0.42 0.20; Si 1.58 -2.97 -1.77; O 2.27 -1.95 -2.85; H -2.74 -3.29 0.03; H -0.68 -3.94 -1.89; H -0.23 -3.08 -3.33; H -3.70 -0.36 -3.18", "rates": {"25 °C": {"log10_prefactor_per_s": 10.7, "log10_rate_once_there_per_s": -23.4, "log10_rate_at_1_bar_per_s": -24.3, "its_range_over_the_methods": [-28.5, -24.3], "free_energy_of_reaction_eV": 1.08}, "400 °C": {"log10_prefactor_per_s": 11.2, "log10_rate_once_there_per_s": -3.9, "log10_rate_at_1_bar_per_s": -7.7, "its_range_over_the_methods": [-9.5, -7.7], "free_energy_of_reaction_eV": 1.66}, "900 °C": {"log10_prefactor_per_s": 11.3, "log10_rate_once_there_per_s": 2.6, "log10_rate_at_1_bar_per_s": -1.9, "its_range_over_the_methods": [-3.0, -1.9], "free_energy_of_reaction_eV": 2.42}}}}, {"cell": 1, "atoms_M_and_X": [7, 37], "chosen_for": "a low top", "outcome": "The path has one saddle.", "over_the_free_gas_and_the_bare_film_eV": {"before the top": {"r²SCAN+rVV10": -0.52, "r²SCAN": -0.27, "rev-vdW-DF2": -0.49, "PBE0-D3(BJ)": -0.51}, "top": {"r²SCAN+rVV10": 1.18, "r²SCAN": 1.42, "rev-vdW-DF2": 1.18, "PBE0-D3(BJ)": 1.27}, "products": {"r²SCAN+rVV10": -0.07, "r²SCAN": 0.13, "rev-vdW-DF2": -0.02, "PBE0-D3(BJ)": -0.06}}, "barrier_eV": {"r²SCAN+rVV10": 1.7, "r²SCAN": 1.7, "rev-vdW-DF2": 1.67, "PBE0-D3(BJ)": 1.77}, "r²SCAN+rVV10": {"zero-point_energies_to_add_eV": {"before the top": 0.06, "top": 0.04, "products": 0.17}, "top's_imaginary_wavenumber_with_the_rest_of_the_film_held_per_cm": 93, "bare_film": {"M's_neighbours_Å": "O 1.63, O 1.65, C 1.85, C 1.87", "X's_neighbours_Å": "H 1.10, H 1.10, Si 1.87, Si 1.87", "angles_at_X_from_M_degrees": [109, 110, 111], "distances_Å": {"M–X": 1.87}, "Bader_charges": {"M": 3.04, "X": -1.44}, "gap_at_Γ_eV": {"r²SCAN+rVV10": 5.5, "PBE0-D3(BJ)": 7.17}}, "before the top": {"distances_Å": {"M–X": 1.87, "M–Y": 3.96, "Y–H": 1.31, "X–H": 3.47}, "Bader_charges": {"M": 3.04, "X": -1.44, "Y": -0.39, "H": 0.37}, "Y's_neighbours_Å": "H 1.31", "gap_at_Γ_eV": {"r²SCAN+rVV10": 5.59, "PBE0-D3(BJ)": 7.27}}, "top": {"distances_Å": {"M–X": 2.38, "M–Y": 2.86, "Y–H": 2.17, "X–H": 1.16}, "Bader_charges": {"M": 2.97, "X": -0.94, "Y": -0.76, "H": 0.02}, "gap_at_Γ_eV": {"r²SCAN+rVV10": 4.36, "PBE0-D3(BJ)": 6.01}}, "products": {"distances_Å": {"M–X": 4.13, "M–Y": 2.06, "Y–H": 2.56, "X–H": 1.09}, "Bader_charges": {"M": 3.06, "X": -0.73, "Y": -0.78, "H": 0.05}, "Y's_neighbours_Å": "Si 2.06", "gap_at_Γ_eV": {"r²SCAN+rVV10": 5.54, "PBE0-D3(BJ)": 7.25}}, "atoms_about_M_at_the_top_Å": "Si(M) 0.00 0.00 0.00; O -0.73 -0.17 1.40; O -0.23 -1.46 -0.69; C -0.31 1.25 -1.29; H(H) 1.69 0.32 0.70; C(X) 2.37 -0.23 -0.06; H 0.20 0.91 -2.20; H 0.04 2.24 -1.01; H 2.56 0.53 -0.82; Cl(Y) 1.01 2.23 1.49; Si -2.13 1.30 -1.64; H 3.20 -0.15 0.66; Si 2.58 -1.99 -0.72; H 1.52 -2.70 1.34; O 1.73 -2.17 -2.12; O 4.13 -2.07 -1.16; H 3.17 3.57 0.64", "rates": {"25 °C": {"log10_prefactor_per_s": 12.8, "log10_rate_once_there_per_s": -16.0, "log10_rate_at_1_bar_per_s": -16.0, "its_range_over_the_methods": [-18.9, -15.5], "free_energy_of_reaction_eV": 0.53}, "400 °C": {"log10_prefactor_per_s": 12.9, "log10_rate_once_there_per_s": 0.2, "log10_rate_at_1_bar_per_s": -3.1, "its_range_over_the_methods": [-4.9, -3.1], "free_energy_of_reaction_eV": 1.1}, "900 °C": {"log10_prefactor_per_s": 12.9, "log10_rate_once_there_per_s": 5.6, "log10_rate_at_1_bar_per_s": 1.0, "its_range_over_the_methods": [0.0, 1.0], "free_energy_of_reaction_eV": 1.84}}}}, {"cell": 1, "atoms_M_and_X": [30, 45], "chosen_for": "being typical", "outcome": "The path has one saddle.", "over_the_free_gas_and_the_bare_film_eV": {"before the top": {"r²SCAN+rVV10": -0.52, "r²SCAN": -0.28, "rev-vdW-DF2": -0.51, "PBE0-D3(BJ)": -0.51}, "top": {"r²SCAN+rVV10": 1.53, "r²SCAN": 1.78, "rev-vdW-DF2": 1.6, "PBE0-D3(BJ)": 1.57}, "products": {"r²SCAN+rVV10": -0.1, "r²SCAN": 0.14, "rev-vdW-DF2": 0.16, "PBE0-D3(BJ)": -0.1}}, "barrier_eV": {"r²SCAN+rVV10": 2.05, "r²SCAN": 2.05, "rev-vdW-DF2": 2.1, "PBE0-D3(BJ)": 2.08}, "r²SCAN+rVV10": {"zero-point_energies_to_add_eV": {"before the top": 0.04, "top": 0.07, "products": 0.16}, "top's_imaginary_wavenumber_with_the_rest_of_the_film_held_per_cm": 139, "bare_film": {"M's_neighbours_Å": "O 1.64, O 1.65, C 1.85, C 1.86", "X's_neighbours_Å": "H 1.09, H 1.10, Si 1.85, Si 1.85", "angles_at_X_from_M_degrees": [110, 110, 111], "distances_Å": {"M–X": 1.85}, "Bader_charges": {"M": 3.03, "X": -1.45}, "gap_at_Γ_eV": {"r²SCAN+rVV10": 5.5, "PBE0-D3(BJ)": 7.17}}, "before the top": {"distances_Å": {"M–X": 1.85, "M–Y": 4.46, "Y–H": 1.29, "X–H": 3.81}, "Bader_charges": {"M": 3.03, "X": -1.48, "Y": -0.34, "H": 0.33}, "Y's_neighbours_Å": "H 1.29", "gap_at_Γ_eV": {"r²SCAN+rVV10": 5.57, "PBE0-D3(BJ)": 7.27}}, "top": {"distances_Å": {"M–X": 2.28, "M–Y": 2.66, "Y–H": 1.94, "X–H": 1.16}, "Bader_charges": {"M": 2.97, "X": -1.07, "Y": -0.7, "H": 0.07}, "gap_at_Γ_eV": {"r²SCAN+rVV10": 4.76, "PBE0-D3(BJ)": 6.42}}, "products": {"distances_Å": {"M–X": 3.67, "M–Y": 2.04, "Y–H": 2.43, "X–H": 1.08}, "Bader_charges": {"M": 3.06, "X": -0.8, "Y": -0.76, "H": 0.08}, "Y's_neighbours_Å": "Si 2.04", "gap_at_Γ_eV": {"r²SCAN+rVV10": 5.53, "PBE0-D3(BJ)": 7.21}}, "atoms_about_M_at_the_top_Å": "Si(M) 0.00 0.00 0.00; O 0.25 1.28 -0.97; O -0.69 0.71 1.32; H(H) 1.73 -0.50 0.27; C -1.15 -1.35 -0.46; C(X) 1.85 -0.03 1.32; H -2.04 -1.26 0.17; H -0.68 -2.31 -0.29; H 1.73 1.05 1.42; Cl(Y) 1.65 -1.63 -1.30; Si -0.43 2.77 -1.00; H 2.93 -0.20 1.19; O -0.17 -1.42 2.89; Si 1.36 -0.96 2.85; O 1.77 0.06 4.02; O 2.25 -2.31 3.02", "rates": {"25 °C": {"log10_prefactor_per_s": 11.3, "log10_rate_once_there_per_s": -23.3, "log10_rate_at_1_bar_per_s": -23.3, "its_range_over_the_methods": [-25.8, -23.3], "free_energy_of_reaction_eV": 0.49}, "400 °C": {"log10_prefactor_per_s": 11.4, "log10_rate_once_there_per_s": -3.9, "log10_rate_at_1_bar_per_s": -6.7, "its_range_over_the_methods": [-8.5, -6.7], "free_energy_of_reaction_eV": 1.05}, "900 °C": {"log10_prefactor_per_s": 11.4, "log10_rate_once_there_per_s": 2.6, "log10_rate_at_1_bar_per_s": -1.5, "its_range_over_the_methods": [-2.5, -1.5], "free_energy_of_reaction_eV": 1.77}}}}, {"cell": 2, "atoms_M_and_X": [3, 37], "chosen_for": "low products", "outcome": "The path has one saddle.", "over_the_free_gas_and_the_bare_film_eV": {"before the top": {"r²SCAN+rVV10": -0.24, "r²SCAN": 0.03, "rev-vdW-DF2": -0.13, "PBE0-D3(BJ)": -0.23}, "top": {"r²SCAN+rVV10": 2.05, "r²SCAN": 2.32, "rev-vdW-DF2": 2.12, "PBE0-D3(BJ)": 2.12}, "products": {"r²SCAN+rVV10": -1.08, "r²SCAN": -0.85, "rev-vdW-DF2": -1.01, "PBE0-D3(BJ)": -1.11}}, "barrier_eV": {"r²SCAN+rVV10": 2.29, "r²SCAN": 2.29, "rev-vdW-DF2": 2.25, "PBE0-D3(BJ)": 2.35}, "r²SCAN+rVV10": {"zero-point_energies_to_add_eV": {"before the top": 0.07, "top": -0.02, "products": 0.15}, "top's_imaginary_wavenumber_with_the_rest_of_the_film_held_per_cm": 715, "bare_film": {"M's_neighbours_Å": "O 1.66, C 1.88, C 1.88, C 1.90", "X's_neighbours_Å": "H 1.10, H 1.10, Si 1.84, Si 1.90", "angles_at_X_from_M_degrees": [108, 109, 117], "distances_Å": {"M–X": 1.9}, "Bader_charges": {"M": 2.91, "X": -1.39}, "gap_at_Γ_eV": {"r²SCAN+rVV10": 5.43, "PBE0-D3(BJ)": 7.13}}, "before the top": {"distances_Å": {"M–X": 1.89, "M–Y": 4.94, "Y–H": 1.31, "X–H": 4.39}, "Bader_charges": {"M": 2.92, "X": -1.44, "Y": -0.42, "H": 0.4}, "Y's_neighbours_Å": "H 1.31", "gap_at_Γ_eV": {"r²SCAN+rVV10": 5.4, "PBE0-D3(BJ)": 7.1}}, "top": {"distances_Å": {"M–X": 2.24, "M–Y": 2.81, "Y–H": 1.64, "X–H": 1.32}, "Bader_charges": {"M": 2.85, "X": -1.22, "Y": -0.61, "H": 0.25}, "gap_at_Γ_eV": {"r²SCAN+rVV10": 4.65, "PBE0-D3(BJ)": 6.26}}, "products": {"distances_Å": {"M–X": 3.71, "M–Y": 2.05, "Y–H": 2.97, "X–H": 1.09}, "Bader_charges": {"M": 2.96, "X": -0.76, "Y": -0.76, "H": 0.02}, "Y's_neighbours_Å": "Si 2.05", "gap_at_Γ_eV": {"r²SCAN+rVV10": 5.46, "PBE0-D3(BJ)": 7.2}}, "atoms_about_M_at_the_top_Å": "Si(M) 0.00 0.00 0.00; O 0.66 1.10 -0.99; C -1.84 -0.14 -0.20; C 0.20 0.78 1.67; H(H) 1.28 -1.39 -0.22; C(X) 0.59 -1.73 -1.29; H -0.33 1.75 1.48; H -2.10 0.91 -0.41; H -0.41 -1.57 -1.70; H 1.24 1.02 1.85; H -2.19 -0.71 -1.06; Cl(Y) 2.31 -1.22 1.04; H 0.57 -2.77 -0.94; Si 1.74 -1.34 -2.71; O 1.04 -0.13 -3.51; O 3.15 -0.73 -2.22; H 1.46 -3.38 2.04; O 1.96 -2.59 -3.75", "rates": {"25 °C": {"log10_prefactor_per_s": 14.1, "log10_rate_once_there_per_s": -24.5, "log10_rate_at_1_bar_per_s": -28.7, "its_range_over_the_methods": [-33.3, -28.7], "free_energy_of_reaction_eV": -0.52}, "400 °C": {"log10_prefactor_per_s": 13.5, "log10_rate_once_there_per_s": -3.6, "log10_rate_at_1_bar_per_s": -9.6, "its_range_over_the_methods": [-11.6, -9.6], "free_energy_of_reaction_eV": 0.02}, "900 °C": {"log10_prefactor_per_s": 13.4, "log10_rate_once_there_per_s": 3.5, "log10_rate_at_1_bar_per_s": -2.9, "its_range_over_the_methods": [-4.1, -2.9], "free_energy_of_reaction_eV": 0.71}}}}, {"cell": 2, "atoms_M_and_X": [12, 33], "chosen_for": "being typical", "outcome": "The path has one saddle. With the rest of the film held, the reacting atoms have no unstable vibration at the top, so their softest stands in for it, and any rate is rougher.", "over_the_free_gas_and_the_bare_film_eV": {"before the top": {"r²SCAN+rVV10": 0.04, "r²SCAN": 0.31, "rev-vdW-DF2": 0.11, "PBE0-D3(BJ)": 0.06}, "top": {"r²SCAN+rVV10": 1.79, "r²SCAN": 2.06, "rev-vdW-DF2": 1.86, "PBE0-D3(BJ)": 1.86}, "products": {"r²SCAN+rVV10": 0.27, "r²SCAN": 0.53, "rev-vdW-DF2": 0.28, "PBE0-D3(BJ)": 0.34}}, "barrier_eV": {"r²SCAN+rVV10": 1.75, "r²SCAN": 1.75, "rev-vdW-DF2": 1.75, "PBE0-D3(BJ)": 1.8}, "r²SCAN+rVV10": {"zero-point_energies_to_add_eV": {"before the top": 0.07, "top": 0.09, "products": 0.17}, "bare_film": {"M's_neighbours_Å": "O 1.63, O 1.64, C 1.85, C 1.86", "X's_neighbours_Å": "H 1.10, H 1.10, Si 1.86, Si 1.87", "angles_at_X_from_M_degrees": [107, 110, 115], "distances_Å": {"M–X": 1.86}, "Bader_charges": {"M": 3.04, "X": -1.4}, "gap_at_Γ_eV": {"r²SCAN+rVV10": 5.43, "PBE0-D3(BJ)": 7.13}}, "before the top": {"distances_Å": {"M–X": 1.87, "M–Y": 4.02, "Y–H": 1.32, "X–H": 2.85}, "Bader_charges": {"M": 3.04, "X": -1.44, "Y": -0.44, "H": 0.4}, "Y's_neighbours_Å": "H 1.32", "gap_at_Γ_eV": {"r²SCAN+rVV10": 5.46, "PBE0-D3(BJ)": 7.16}}, "top": {"distances_Å": {"M–X": 2.42, "M–Y": 2.83, "Y–H": 1.98, "X–H": 1.15}, "Bader_charges": {"M": 2.99, "X": -0.86, "Y": -0.72, "H": -0.04}, "gap_at_Γ_eV": {"r²SCAN+rVV10": 4.49, "PBE0-D3(BJ)": 6.18}}, "products": {"distances_Å": {"M–X": 3.37, "M–Y": 2.08, "Y–H": 2.86, "X–H": 1.09}, "Bader_charges": {"M": 3.08, "X": -0.73, "Y": -0.77, "H": 0.02}, "Y's_neighbours_Å": "Si 2.08", "gap_at_Γ_eV": {"r²SCAN+rVV10": 5.47, "PBE0-D3(BJ)": 7.18}}, "atoms_about_M_at_the_top_Å": "Si(M) 0.00 0.00 0.00; O 0.06 -0.55 -1.49; O -1.26 0.99 0.18; C 1.41 0.84 0.80; H(H) -0.26 -1.56 0.91; H 1.16 1.90 0.86; H 1.50 0.45 1.82; C(X) -1.40 -1.68 1.04; H -2.03 -1.46 0.17; Cl(Y) 1.64 -2.13 0.89; H -1.28 -2.77 1.05; Si -2.03 -1.03 2.68; O -0.73 -0.72 3.66; O 4.02 -0.37 0.79; C -3.00 -2.47 3.36; H 2.19 -4.17 2.14; H -2.44 -3.39 3.17", "rates": {"25 °C": {"log10_prefactor_per_s": 12.0, "log10_rate_once_there_per_s": -17.5, "log10_rate_at_1_bar_per_s": -26.4, "its_range_over_the_methods": [-31.0, -26.4], "free_energy_of_reaction_eV": 0.88}, "400 °C": {"log10_prefactor_per_s": 12.3, "log10_rate_once_there_per_s": -0.8, "log10_rate_at_1_bar_per_s": -8.8, "its_range_over_the_methods": [-10.9, -8.8], "free_energy_of_reaction_eV": 1.47}, "900 °C": {"log10_prefactor_per_s": 12.4, "log10_rate_once_there_per_s": 4.9, "log10_rate_at_1_bar_per_s": -2.7, "its_range_over_the_methods": [-3.9, -2.7], "free_energy_of_reaction_eV": 2.24}}}}, {"cell": 3, "atoms_M_and_X": [8, 45], "chosen_for": "a low top", "outcome": "The path has one saddle. The barrier counts from another minimum of the molecule's, which lies 0.28 eV under the path's start.", "over_the_free_gas_and_the_bare_film_eV": {"before the top": {"r²SCAN+rVV10": -0.32, "r²SCAN": -0.09, "rev-vdW-DF2": -0.26, "PBE0-D3(BJ)": -0.31}, "top": {"r²SCAN+rVV10": 1.07, "r²SCAN": 1.32, "rev-vdW-DF2": 1.06, "PBE0-D3(BJ)": 1.15}, "products": {"r²SCAN+rVV10": -0.02, "r²SCAN": 0.24, "rev-vdW-DF2": -0.07, "PBE0-D3(BJ)": 0.05}}, "barrier_eV": {"r²SCAN+rVV10": 1.39, "r²SCAN": 1.41, "rev-vdW-DF2": 1.32, "PBE0-D3(BJ)": 1.46}, "r²SCAN+rVV10": {"zero-point_energies_to_add_eV": {"before the top": 0.06, "top": 0.09, "products": 0.18}, "top's_imaginary_wavenumber_with_the_rest_of_the_film_held_per_cm": 42, "bare_film": {"M's_neighbours_Å": "O 1.63, O 1.64, C 1.87, C 1.88", "X's_neighbours_Å": "H 1.10, H 1.10, Si 1.87, Si 1.87", "angles_at_X_from_M_degrees": [108, 108, 120], "distances_Å": {"M–X": 1.87}, "Bader_charges": {"M": 3.03, "X": -1.44}, "gap_at_Γ_eV": {"r²SCAN+rVV10": 5.35, "PBE0-D3(BJ)": 7.01}}, "before the top": {"distances_Å": {"M–X": 1.87, "M–Y": 4.11, "Y–H": 1.34, "X–H": 4.47}, "Bader_charges": {"M": 3.03, "X": -1.43, "Y": -0.48, "H": 0.43}, "Y's_neighbours_Å": "H 1.34", "gap_at_Γ_eV": {"r²SCAN+rVV10": 5.4, "PBE0-D3(BJ)": 7.07}}, "top": {"distances_Å": {"M–X": 2.55, "M–Y": 3.08, "Y–H": 2.22, "X–H": 1.14}, "Bader_charges": {"M": 2.97, "X": -0.82, "Y": -0.76, "H": -0.05}, "gap_at_Γ_eV": {"r²SCAN+rVV10": 3.71, "PBE0-D3(BJ)": 5.37}}, "products": {"distances_Å": {"M–X": 3.39, "M–Y": 2.1, "Y–H": 2.72, "X–H": 1.08}, "Bader_charges": {"M": 3.06, "X": -0.75, "Y": -0.77, "H": 0.03}, "Y's_neighbours_Å": "Si 2.10", "gap_at_Γ_eV": {"r²SCAN+rVV10": 5.44, "PBE0-D3(BJ)": 7.12}}, "atoms_about_M_at_the_top_Å": "Si(M) 0.00 0.00 0.00; O -0.15 -1.55 -0.26; O -1.39 0.57 0.53; C 0.96 1.12 -1.08; H(H) 1.21 -0.14 1.48; H 1.88 0.58 -1.32; H 1.25 2.01 -0.51; H -0.44 0.03 2.46; C(X) 0.64 -0.14 2.47; Cl(Y) 2.91 -0.96 0.31; H 1.12 0.69 3.00; Si 1.06 -1.83 3.15; H 1.74 -3.33 1.44; H 3.39 -2.14 -1.86; O 2.62 -1.85 3.56; H 4.52 0.25 1.95; O 0.16 -1.98 4.52; H 4.33 -3.11 1.19", "rates": {"25 °C": {"log10_prefactor_per_s": 12.1, "log10_rate_once_there_per_s": -11.4, "log10_rate_at_1_bar_per_s": -13.9, "its_range_over_the_methods": [-18.3, -13.9], "free_energy_of_reaction_eV": 0.58}, "400 °C": {"log10_prefactor_per_s": 12.5, "log10_rate_once_there_per_s": 2.2, "log10_rate_at_1_bar_per_s": -3.0, "its_range_over_the_methods": [-5.0, -3.0], "free_energy_of_reaction_eV": 1.14}, "900 °C": {"log10_prefactor_per_s": 12.7, "log10_rate_once_there_per_s": 6.7, "log10_rate_at_1_bar_per_s": 0.8, "its_range_over_the_methods": [-0.3, 0.8], "free_energy_of_reaction_eV": 1.88}}}}], "run_times": ["r²SCAN+rVV10 relaxation of the film alone, in VASP, 3 runs (128 atoms): 240 to 320 s each on 16 vCPUs (AMD EPYC, Intel Xeon).", "a search for the reaction's paths with the learned potential PET-MAD and D3(BJ), 3 runs (130 atoms): 3,488 to 6,280 s each on 8 vCPUs (AMD EPYC).", "r²SCAN+rVV10 search for the saddle and its two sides, in VASP, with the learned potential PET-MAD choosing the steps, 6 runs (130 atoms): 2,148 to 3,134 s each on 16 vCPUs (AMD EPYC, Intel Xeon).", "r²SCAN+rVV10 relaxation of the products, in VASP, with the learned potential PET-MAD choosing the steps, 6 runs (130 atoms): 211 to 695 s each on 16 vCPUs (AMD EPYC, Intel Xeon).", "single points in r²SCAN+rVV10, then rev-vdW-DF2, then r²SCAN, then PBE0-D3(BJ), in VASP, 22 runs (2 to 130 atoms): 176 to 2,111 s each on 16 vCPUs (AMD EPYC, Intel Xeon).", "r²SCAN+rVV10 vibrations of the reacting atoms, by finite differences, in VASP, 24 runs (128 to 130 atoms): 869 to 2,414 s each on 16 vCPUs (AMD EPYC, Intel Xeon).", "r²SCAN+rVV10 single points with no spin, opposed spins and as a triplet, in VASP, 12 runs (130 atoms): 607 to 3,565 s each on 16 vCPUs (AMD EPYC, Intel Xeon).", "r²SCAN+rVV10 relaxation of the film once the gas is taken out, in VASP, with the learned potential PET-MAD choosing the steps, 6 runs (128 atoms): 219 to 443 s each on 16 vCPUs (AMD EPYC).", "r²SCAN+rVV10 relaxation and vibrations of the free gas, in VASP (2 atoms): 303 s on 16 vCPUs (Intel Xeon)."]}